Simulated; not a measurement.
{"formula": "Cr2AlC", "space_group": "P6_3/mmc", "property": "relaxed structure and ground state", "method": {"name": "optB88-vdW", "program": "VASP 6.6.1", "in_general": "The crystal is relaxed with density functional theory in VASP, a plane-wave PAW code, using optB88-vdW, a nonlocal van der Waals functional, with spin. DFT starts from a learned potential's guess (PET-MAD or PET-OMat) where that lies near the starting structure, and from the starting structure too where the guess goes far. A few collinear magnetic orders are tried wherever a moment survives, and the relaxation keeps the starting symmetry unless such an order lowers it. All this is at 0 K, for perfectly ordered crystals, without zero-point energy, spin–orbit coupling or a Hubbard U. VASP gives the energies, forces and stresses, and our own optimiser moves the atoms and the cell, with the stress corrected for the finite cutoff.", "caveats": ["This functional's exchange is a GGA's, which makes a magnetic insulator's gap far too narrow, or closes it. In our test rev-vdW-DF2 gave NiCl₂ 1.0 eV, where HSE06 gave 4.2."]}, "notes": ["This functional's exchange is a GGA's, which makes a magnetic insulator's gap far too narrow, or closes it. In our test rev-vdW-DF2 gave NiCl₂ 1.0 eV, where HSE06 gave 4.2."], "structure": {"cell": {"a": 2.85, "c": 12.67}, "sites": [["Cr", "4f", "1/3", "2/3", 0.5852], ["Al", "2c", "1/3", "2/3", 0.25], ["C", "2a", 0, 0, 0]], "relaxed_in": "optB88-vdW", "starting_structure": "a calculated one from the Materials Project", "before_relaxation": {"space_group": "P6_3/mmc", "cell": {"a": 2.825, "c": 12.601}, "sites": [["Cr", "4f", "1/3", "2/3", 0.5851], ["Al", "2c", "1/3", "2/3", 0.25], ["C", "2a", 0, 0, 0]]}}, "values": {"volume_Å3_per_atom": 11.14, "density_g_per_cm3": 5.33, "formation_energy_eV_per_atom": -0.196, "band_gap_eV": 0.0, "magnetic_order": "antiferromagnetic", "net_spin_moment_μB_per_formula_unit": 0.0, "largest_atomic_spin_moment_μB": 0.58}, "notes_on_the_results": {"notes": ["Relaxed Cr₂AlC: space group P6_3/mmc, 8 atoms in the primitive cell, 11.14 Å³ per atom, 5.33 g/cm³", "Neighbours: Cr has 3 C at 1.97 Å, 3 Al at 2.66 Å and 9 Cr (3 at 2.71 and 6 at 2.85 Å). Al has 6 Cr at 2.66 Å and 6 Al at 2.85 Å [anticuboctahedron]. C has 6 Cr at 1.97 Å [CCr₆ octahedron].", "Formation energy: −0.196 eV per atom, from antiferromagnetic bcc Cr (space group Im-3m), fcc Al (space group Fm-3m) and graphite (space group P6_3/mmc).", "Magnetism: antiferromagnetic, with no net moment. Spins are opposed in 2/3 of the Cr–Cr pairs at 2.71 Å and in 2/3 at 2.85 Å. The spins form alternating (110) layers, 1.4 Å apart. The moments within atomic spheres, whose radii are about 0.4 of each atom's shortest bond and so grow with it, are Cr ±0.58 μB. DFT often gives a metal weak moments that the real one lacks, so these may not be real.", "This is the lowest state found from 16 collinear starts. On the structure relaxed from parallel spins, rougher runs with fewer k-points give the states these energies in meV per Cr, by the share of Cr–Cr pairs that are opposed: this order (2/3 at 2.71 Å), −4.9; no moments, 0. With each relaxed and with the full k-points, this state lies 6.8 meV per Cr below the state without moments.", "Band gap (optB88-vdW): none, so it is a metal. The density of states at the Fermi level, averaged over about 0.1 eV, is 0.69 per eV per atom."]}, "run_times": {"this_calculation": ["VASP, optB88-vdW single point, 15 runs (8 atoms): from 28 s (363 k-points, light settings) to 2.0 min (363 k-points, spin-polarised, light settings) on 16 vCPUs, summing to 18 min.", "VASP, optB88-vdW single point, 7 runs (16 atoms, spin-polarised): from 2.6 min (216 k-points, light settings) to 7.8 min (392 k-points) on 32 vCPUs, summing to 30 min.", "The learned potential PET-OMat, finite-difference Hessian to precondition DFT's relaxation, 7 runs: from 10 s to 14 s (both of those: 8 atoms) on 4 vCPUs (Intel Xeon), summing to 83 s.", "VASP, optB88-vdW relaxation, 4 runs (8 atoms): from 1.9 min (363 k-points, 3 steps) to 6.4 min (300 k-points, spin-polarised, 6 steps) on 16 vCPUs, summing to 17 min.", "VASP, optB88-vdW relaxation, 3 runs (16 atoms, spin-polarised): from 5.3 min (108 k-points, 3 steps) to 14 min (100 k-points, 7 steps) on 32 vCPUs, summing to 32 min.", "VASP, optB88-vdW single point with band energies (16 atoms, 294 k-points, bands at 150 k-points, spin-polarised): 7.7 min on 32 vCPUs (AMD EPYC).", "Together these used 46 vCPU-hours."]}}